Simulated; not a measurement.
{"formula": "CaNiP2O7", "space_group": "P2_1/c", "property": "relaxed structure and formation energy", "method": {"name": "r²SCAN+U (U = 2.4 eV on Ni)", "program": "dft", "known_error": "On oxides and halides with a U in our tests, it missed measured formation enthalpies by 0.03 eV per atom and volumes by 1% on average. Its competing phases and elements may have used any of our builds. Put on one zero, their energies agreed within 0.13 meV per atom in nine of ten, but about one magnetic run in fifty ended in another state."}, "notes": ["A learned potential took the relaxation's first steps, and DFT finished it. No distortion of lower symmetry was looked for, except any that an order of spins or orbitals brings, so the crystal may be unstable against one.", "The hull is built from a list of measured and predicted phases of these elements, in the same method. Most of those were relaxed by a learned potential and then loosely by DFT, which in a few left the potential's cell as it was.", "The energies of the metals with a U, and of O₂, F₂ and Cl₂, each have a shift that is fitted to measured formation enthalpies.", "A label such as P1 counts that element's sites, in the structure's order.", "The formation energy is relative to fcc Ca, Ni's fitted energy, black P (measured enthalpies usually start from red P or else from white P, which lies higher) and O₂'s fitted energy.", "The relaxed crystal is itself among the listed phases, one from the Materials Project.", "In our tests on oxides of divalent Mn or Ni, the gap in r²SCAN with a U was mostly too narrow, by up to 1.8 eV.", "r²SCAN+U can choose the wrong magnetic order, or give one to a crystal that really has none."], "caution": "Some of these results are doubtful; see the notes after them.", "values": {"formation_energy_eV_per_atom": -2.58, "energy_above_hull_meV_per_atom": 27, "band_gap_eV": 4.35, "gap_is_direct": false, "least_direct_gap_eV": 4.38, "density_g_per_cm3": 3.59, "volume_Å3_per_atom": 11.46, "magnetic_order": "antiferromagnetic", "kind_of_order_is_decided_in_this_method": false, "net_moment_μB_per_formula_unit": 0.0, "dimensions_of_bonding": 3, "is_polar": false, "nearest_neighbours_Å": {"P–O": 1.51, "Ni–O": 2.03, "Ca–O": 2.29}, "neighbours": {"Ca": "7 O at 2.29 to 2.79 Å [1 more O at 3.17 Å]", "Ni": "6 O at 2.03 to 2.15 Å [NiO₆ octahedron, angles 78 to 109°]", "P1 and P2": "4 O at 1.51 to 1.61 Å", "O1, O2, O3 and O5": "1 P at 1.51 to 1.53 Å, 1 Ni at 2.03 to 2.15 Å and 1 Ca at 2.29 to 2.49 Å", "O4": "2 P at 1.60 and 1.61 Å (149° apart) and 1 Ca at 2.79 Å", "O6": "1 P at 1.51 Å and 2 Ca at 2.29 and 2.51 Å", "O7": "1 P at 1.53 Å and 2 Ni at 2.08 and 2.11 Å"}, "shortest_distances_of_other_pairs_Å": {"Ni–Ni": 3.26, "Ca–Ni": 3.32, "Ca–Ca": 3.55}, "lowest_mixture_of_other_formulas": [{"formula": "CaNi3(P2O7)2", "space_group": "P2_1/c", "share_of_atoms": 0.667, "formation_energy_eV_per_atom": -2.362, "structure_is_from": "the Materials Project"}, {"formula": "Ca2P2O7", "space_group": "P4_1", "share_of_atoms": 0.333, "formation_energy_eV_per_atom": -3.098}], "energy_above_that_mixture_meV_per_atom": 27}, "measured": ["Measured on CaNiP2O7 (P-1): volume 11.32 Å³/atom (diffraction)."], "structure": {"cell": {"a": 7.237, "b": 8.651, "c": 8.998, "beta": 116.51}, "sites": [["Ca", "4e", 0.2342, 0.0482, 0.3943], ["Ni", "4e", 0.2713, 0.07, 0.8823], ["P", "4e", 0.0264, 0.7524, 0.9642], ["P", "4e", 0.4579, 0.7279, 0.266], ["O", "4e", 0.0395, 0.1063, 0.643], ["O", "4e", 0.0601, 0.6063, 0.3806], ["O", "4e", 0.1107, 0.2232, 0.9506], ["O", "4e", 0.2446, 0.6915, 0.1057], ["O", "4e", 0.3874, 0.2373, 0.305], ["O", "4e", 0.4459, 0.6249, 0.852], ["O", "4e", 0.4866, 0.5841, 0.374]], "relaxed_in": "r²SCAN+U (U = 2.4 eV on Ni)", "before_relaxation": {"source": "a calculated one from the Materials Project", "space_group": "P2_1/c", "cell": {"a": 7.298, "b": 8.763, "c": 9.129, "beta": 116.63}, "sites": [["Ca", "4e", 0.2289, 0.0458, 0.3814], ["Ni", "4e", 0.2758, 0.0753, 0.8853], ["P", "4e", 0.0236, 0.7499, 0.9636], ["P", "4e", 0.4517, 0.7229, 0.264], ["O", "4e", 0.0416, 0.1085, 0.6498], ["O", "4e", 0.0612, 0.606, 0.3878], ["O", "4e", 0.1164, 0.2302, 0.9537], ["O", "4e", 0.2385, 0.683, 0.1045], ["O", "4e", 0.3938, 0.2335, 0.3065], ["O", "4e", 0.4356, 0.6322, 0.8486], ["O", "4e", 0.4852, 0.5789, 0.372]]}}, "notes_on_the_results": {"notes": ["Through its 7 O, Ca shares edges with 1 Ca, 2 Ni and 1 P, and corners with 6 P. Through its 6 O, Ni shares edges with 2 Ca and 1 Ni, and corners with 6 P. Through its 4 O, P1 shares an edge with 1 Ca, and corners with 2 Ca, 3 Ni and 1 P (P–O–P 149°). Through its 4 O, P2 shares corners with 4 Ca, 3 Ni and 1 P (P–O–P 149°).", "Another structure of this formula, a measured one (COD 1537178) in space group P-1, lies 22 meV per atom below the crystal. That structure has a formation energy of −2.602 eV per atom and 11.3 Å³ per atom, and is listed with 22 atoms in its primitive cell. On its own mesh of k-points, that structure's gap is 4.3 eV in r²SCAN+U (a full calculation may find another magnetic order, and a gap that differs by about 1 eV).", "The magnetic order is undecided, since the lowest states are too close to rank with confidence.", "Occupations of the d shells' natural orbitals, out of 1 for each spin, with U = 2.4 eV on Ni: Ni, majority 1.00 × 5 and minority 1.00 × 3, 0.11, 0.10.", "The band gap is indirect, from the zone-boundary point k = (0.5, 0, 0) to the zone-boundary point k = (0.5, 0.5, −0.5). The least direct gap lies at the zone-boundary point k = (0.5, 0, 0). Here k is in the reciprocal axes of the conventional cell."]}, "run_times": {"relaxation_and_ground_state": ["The learned potential PET-OMat, first guess at the structure, which DFT may not use (44 atoms): 15 s on 4 vCPUs (Intel Xeon).", "r²SCAN+U single point, 20 runs: from 8 s (44 atoms, 24 k-points, spin-polarised, light settings) to 1.9 min (44 atoms, 90 k-points, spin-polarised) on 16 vCPUs, summing to 10 min.", "r²SCAN+U relaxation (44 atoms, 24 k-points, spin-polarised, 8 steps): 30 s on 16 vCPUs (AMD EPYC).", "r²SCAN+U single point with band energies, 2 runs (44 atoms, 90 k-points, spin-polarised): 92 s (bands at 51 k-points) and 4.0 min (bands at 109 k-points) on 16 vCPUs.", "Together these used 4.4 vCPU-hours."]}}